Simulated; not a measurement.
{"formula": "Cu2HgSiS4", "space_group": "Pmn2_1", "property": "point defect", "of": {"defect": "Ni on Cu's site"}, "method": {"name": "r²SCAN supercell at one k-point, searched from several starting structures in PBEsol, corrected for its size, and set against HSE06's band edges", "program": "VASP 6.6.1, with our DFT code for the band edges and the permittivity, and pydefect 0.10.1 for the correction", "known_error": "Twenty-nine levels of Ti to Cu, nearly all in tetrahedral semiconductors, were 0.2 eV from measured ones on average, but both in gaps of over 3.5 eV were 0.8 too high; formation energies were 0.5 eV off for Schottky and Frenkel pairs, nearly all in halides, and a like calculation of neutral oxygen vacancies was 0.8 eV off."}, "notes": ["Charges from +3 to −1 were calculated, in a supercell of 64 atoms whose images lie 11.8 Å apart. There, at one mean-value k-point, away from Γ, VASP relaxed 22 defect structures with PBEsol, and then, with r²SCAN, the best at each charge that the defect held. A relaxation stops, often at its first step in the second functional, once it is predicted to gain under 4 meV more in the first or 8 meV in the second, and that gain is counted. One that runs out of steps may have up to 50 meV left. The size correction (after Kumagai and Oba) uses a static permittivity of 10.2 to 15.0 by axis.", "Where Ni has a partly filled d or f shell, its levels are less sure, since r²SCAN misplaces such a shell.", "The remaining notes are on the crystal's structure and ground state.", "r²SCAN puts Cu's and Ag's filled d levels too high, so such a compound's gap is typically 0.6 to 1.1 eV too narrow, and can close."], "caution": "Some of these results are doubtful; see the notes after them.", "values": {"host_band_gap_eV": 1.64, "stable_charges": [1, 0, -1], "transition_levels": [{"charges": "+1/0", "above_valence_band_eV": 0.85, "below_conduction_band_eV": 0.78}, {"charges": "0/-1", "above_valence_band_eV": 1.6, "below_conduction_band_eV": 0.04}], "formation_energy_with_fermi_level_at_valence_band_top_eV": {"+1": -0.21, "0": 0.65, "-1": 2.25}, "formation_energy_with_fermi_level_in_mid_gap_eV": 0.61, "growth_for_these_energies": {"favours_the_defect": "most", "chemical_potentials_from_elements_at_0_K_eV": {"Ni": -0.53, "Cu": -0.36}, "in_equilibrium_with": ["elemental Hg", "solid Ni₂SiS₄ (structure by analogy)"]}, "unpaired_electrons": {"+1": 2, "0": 1, "-1": 0}, "capture_of_a_carrier": {"charge_before": 0, "captures": "hole", "zero_phonon_line_eV": 0.86, "relaxation_energy_eV": 0.12, "mean_phonon_energy_meV": null, "huang_rhys_factor": null, "classical_barrier_to_nonradiative_capture_eV": null, "emission_peak_if_radiative_eV": 0.73, "emission_width_at_300_K_eV": 0.19}}, "structure": {"cell": {"a": 7.609, "b": 6.447, "c": 6.266}, "sites": [["Cu", "4b", 0.2489, 0.1734, 0], ["Hg", "2a", 0, 0.3478, 0.4948], ["Si", "2a", 0, 0.6813, 0.0055], ["S", "2a", 0, 0.3576, 0.0893], ["S", "2a", 0, 0.7116, 0.6647], ["S", "4b", 0.2228, 0.8407, 0.1362]], "relaxed_in": "r²SCAN", "starting_structure": "a calculated one from the Materials Project"}, "ground_state": {"method": "r²SCAN", "program": "our DFT code", "energy_above_hull_meV_per_atom": 0, "magnetic_order": "none"}, "notes_on_the_results": {"notes": ["Aligned by the mean electrostatic potential, HSE06's valence-band top lies 0.72 eV below r²SCAN's, and its conduction-band bottom 0.17 eV above r²SCAN's, whose gap is 0.75 eV with the supercell's settings. These values leave out spin–orbit coupling, which hardly changes the ground state's gap. Unless it is said below, a deep level stays put while those edges move, so its depth changes by that edge's shift.", "At a charge of +1, with two unpaired electrons and 68% of the atoms' spin on one Ni, it has 4 S at 2.27 to 2.30 Å, where Cu had 4 S at 2.30 Å. At a charge of 0, with one unpaired electron and 85% of the atoms' spin on one Ni, it has 4 S at 2.26 to 2.28 Å, where Cu had 4 S at 2.30 Å. At a charge of −1, it has 4 S at 2.21 to 2.38 Å and 1 Hg at 2.64 Å, where Cu had 4 S at 2.30 Å, and one Hg atom has moved 0.8 Å towards the defect's site.", "At a charge of 0 the defect can capture a hole from the valence-band top, which frees 0.86 eV. The atoms then move, by 1.9 amu^½ Å in mass-weighted distance, and give 0.12 eV to phonons, so the emission peaks at 0.73 eV. Of that relaxation, 0.07 eV is the correction for the cell's size, mostly for the ions' polarisation beyond it. The motion and its forces are only those within the cell. They relax too little within the cell for the phonons' energy to be told from noise, but by a classical estimate the band is 0.19 eV wide at half its height at 300 K. As it came, that energy is 34 meV, for a Huang–Rhys factor of 3.6, which is only for information. The two states' parabolas cross 1.1 eV up, which is the classical barrier to capture without light. Any error in HSE06's gap passes into these energies. This isn't the light of a transition within Ni's own d or f shells, which wasn't calculated. With so little relaxation the barrier can't be told from noise either. In our tests in GaN, this method's emission peaks were 0.15 to 0.9 eV too low.", "With the Fermi level at the valence-band top, the formation energy is 2.78 eV at a charge of +3. By these runs that charge is never stable, and in a larger cell the defect may not keep it.", "With the Fermi level less than 0.21 eV above the valence-band top its energy is below zero, so it would form until it had pushed the Fermi level back.", "The level (0/−1) lies inside r²SCAN's own conduction band, and would leave the gap if it moved with that edge to HSE06's. The level (0/−1) lies so near the conduction-band bottom that the charge −1 may not be stable. Only the nearest neighbours are listed, so longer bonds may be left out."]}, "run_times": {"this_property": ["Our DFT code, r²SCAN single point (16 atoms, 36 k-points): 13 s on 4 vCPUs (AMD EPYC).", "Our DFT code, HSE06 single point with band energies (16 atoms, 54 k-points, bands at 2 k-points): 2.4 min on 16 vCPUs (AMD EPYC).", "Our DFT code, r²SCAN single point with band energies (16 atoms, 64 k-points, bands at 4 k-points): 13 s on 4 vCPUs (AMD EPYC).", "Our DFT code, r²SCAN DFPT Γ-point phonons, permittivity and Born charges with their ground state (16 atoms, 120 k-points, 504-point k-mesh for the density and further k-points of its own for the field's response): 3.1 min on 16 vCPUs (AMD EPYC).", "pydefect, finite-size charge corrections, 23 runs: 2 s each on 4 vCPUs (Intel Xeon), summing to 46 s.", "Its runs, timed or not, include those on the perfect crystal, and any on an element, but not those behind its hull of competing phases."]}}